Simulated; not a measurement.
{"formula": "HfNiGa", "space_group": "P-62m", "property": "phonon-limited electrical resistivity", "method": {"name": "An attempt at harmonic phonons and their coupling to the electrons by linear response in r²SCAN, without spin–orbit coupling", "program": "dft", "known_error": "In our tests, several metals that have been made had an imaginary phonon in PBEsol, and of the 48 that didn't, three had one in r²SCAN."}, "values": {"resistivity_300K_microohm_cm": null}, "structure": {"cell": {"a": 6.822, "c": 3.386}, "sites": [["Hf", "3f", 0.4018, 0, 0], ["Ni", "1a", 0, 0, 0], ["Ni", "2d", "1/3", "2/3", 0.5], ["Ga", "3g", 0.7396, 0, 0.5]], "relaxed_in": "r²SCAN", "starting_structure": "a calculated one from the Materials Project"}, "ground_state": {"method": "r²SCAN", "program": "dft", "energy_above_hull_meV_per_atom": 0, "magnetic_order": "none"}, "notes_on_the_results": {"notes": ["No value is given. In r²SCAN it has an imaginary harmonic phonon, of 7.4i meV at q = (0, 0, 0.5) in the reciprocal axes of the cell that is given. The crystal may distort, or be held by its atoms' own motion, or the functional may be wrong. In that phonon, Ni has 83% of the atoms' mean square displacement and Hf 17%. That displacement is 83% along c and 17% in the plane of a and b. Of the mean square motion between Ni and its nearest neighbours (Ga and Hf), 8% is along the bonds and the rest across them."]}, "run_times": {"this_property": ["r²SCAN single point, 2 runs (9 atoms): 9 s (112 k-points) and 26 s (960 k-points) on 4 vCPUs (AMD EPYC).", "r²SCAN relaxation (9 atoms, 396 k-points, 2 steps): 17 s on 4 vCPUs (AMD EPYC).", "r²SCAN DFPT electron–phonon coupling with its ground state, Boltzmann resistivity and Eliashberg equations, stopped early after an imaginary phonon (9 atoms, 128 k-points, 16-point q-mesh): 2.8 min on 60 vCPUs (Intel Xeon).", "Together these used 2.8 vCPU-hours."]}}